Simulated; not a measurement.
{"formula": "Ge7Si25", "space_group": "P1", "property": "point defect", "of": {"defect": "interstitial H"}, "method": {"name": "r²SCAN supercell at one k-point, searched from several starting structures in PBEsol, corrected for its size, and set against HSE06's band edges", "program": "VASP 6.6.1, with our DFT code for the band edges and the permittivity, and pydefect 0.10.1 for the correction", "known_error": "Hydrogen's levels were 0.07 eV from measured ones on average in eight semiconductors; formation energies were 0.5 eV off for Schottky and Frenkel pairs, nearly all in halides, and a like calculation of neutral oxygen vacancies was 0.8 eV off."}, "notes": ["H₂ is taken as no richer than at 1000 K and 1 bar, and all else is at 0 K.", "Only its likeliest places were calculated, so a lower one may have been missed. Only the nearest neighbours are listed, so longer bonds may be left out."], "values": {"host_band_gap_eV": 1.06, "stable_charges": [1, -1], "transition_levels": [{"charges": "+1/-1", "above_valence_band_eV": 0.62, "below_conduction_band_eV": 0.44}], "formation_energy_with_fermi_level_at_valence_band_top_eV": {"+1": 1.63, "0": 2.61, "-1": 2.88}, "formation_energy_with_fermi_level_in_mid_gap_eV": 2.16, "growth_for_these_energies": {"favours_the_defect": "most", "chemical_potentials_from_elements_at_0_K_eV": {"H": -0.71}, "in_equilibrium_with": ["H₂ gas at 1000 K and 1 bar"]}, "capture_of_a_carrier": {"charge_before": 0, "captures": "electron", "zero_phonon_line_eV": 0.8, "relaxation_energy_eV": 0.87, "mean_phonon_energy_meV": null, "huang_rhys_factor": null, "classical_barrier_to_nonradiative_capture_eV": null, "emission_peak_if_radiative_eV": null, "emission_width_at_300_K_eV": null}}, "structure": {"cell": {"a": 6.721, "b": 6.722, "c": 15.523, "alpha": 90, "beta": 90, "gamma": 70.53}, "sites": [["Ge", "1a", 0, 0, 0], ["Ge", "1a", 0.0003, 0.5004, 0.1248], ["Ge", "1a", 0.3725, 0.873, 0.7513], ["Ge", "1a", 0.3789, 0.8723, 0.2521], ["Ge", "1a", 0.8712, 0.3775, 0.2544], ["Ge", "1a", 0.8729, 0.3722, 0.751], ["Ge", "1a", 0.9951, 0.9949, 0.2534], ["Si", "1a", -0.0001, 0.4999, 0.3804], ["Si", "1a", -0.0005, 0.4994, 0.625], ["Si", "1a", -0.0003, 0.4998, 0.8767], ["Si", "1a", 0.3733, 0.3736, 0.3782], ["Si", "1a", 0.373, 0.3732, 0.6259], ["Si", "1a", 0.3732, 0.3735, 0.8771], ["Si", "1a", 0.3729, 0.8734, 0.5022], ["Si", "1a", 0.3786, 0.8727, 0.0012], ["Si", "1a", 0.3792, 0.3729, 0.1258], ["Si", "1a", 0.4953, 0.4953, 0.2525], ["Si", "1a", 0.4949, 0.4948, 0.7514], ["Si", "1a", 0.5003, 0.0002, 0.1249], ["Si", "1a", 0.4998, -0.0002, 0.3795], ["Si", "1a", 0.4995, -0.0004, 0.625], ["Si", "1a", 0.4999, -0.0003, 0.8775], ["Si", "1a", 0.5, 0.4998, 0.0009], ["Si", "1a", 0.4995, 0.4995, 0.5021], ["Si", "1a", 0.8705, 0.8768, 0.1257], ["Si", "1a", 0.8716, 0.3773, 0.9991], ["Si", "1a", 0.8722, 0.8719, 0.3808], ["Si", "1a", 0.8722, 0.8718, 0.8747], ["Si", "1a", 0.8733, 0.3726, 0.5026], ["Si", "1a", 0.8728, 0.8726, 0.6259], ["Si", "1a", 0.9948, 0.9947, 0.7506], ["Si", "1a", 0.9995, 0.9994, 0.503]], "relaxed_in": "r²SCAN", "starting_structure": "a calculated one from the Open Quantum Materials Database"}, "ground_state": {"method": "r²SCAN", "program": "our DFT code", "energy_above_hull_meV_per_atom": 6, "magnetic_order": "none"}, "notes_on_the_results": {"notes": ["Charges from +1 to −1 were calculated, in a supercell of 96 atoms whose images lie 11.0 Å apart. There, at one mean-value k-point, away from Γ, VASP relaxed 14 defect structures with PBEsol, and then, with r²SCAN, the best at each charge that the defect held. A relaxation stops, often at its first step in the second functional, once it is predicted to gain under 4 meV more in the first or 8 meV in the second, and that gain is counted. One that runs out of steps may have up to 50 meV left. The size correction (after Kumagai and Oba) uses a static permittivity of 12.3.", "Aligned by the mean electrostatic potential, HSE06's valence-band top lies 0.23 eV below r²SCAN's, and its conduction-band bottom 0.11 eV above r²SCAN's, whose gap is 0.72 eV with the supercell's settings. Unless it is said below, a deep level stays put while those edges move, so its depth changes by that edge's shift.", "The level (+1/−1) takes more than one electron at once (negative U), and there the charge 0 lies 0.36 eV higher.", "At a charge of +1, it has 1 Si at 1.55 Å and 1 Ge at 1.66 Å. At a charge of −1, it has 1 Si at 1.65 Å.", "At a charge of 0 the defect can capture an electron from the conduction-band bottom, which frees 0.80 eV. The atoms then rearrange, by 7.4 amu^½ Å in mass-weighted distance, and give 0.87 eV to phonons, which is more than that, so it gives off no light. An atom moves by 1.5 Å or more, so that distance is too long if a like site lies nearer. By the forces that set off that motion, the phonons' mean energy is 7 meV, and so the Huang–Rhys factor is 121. The two states' parabolas cross 0.00 eV up, which is the classical barrier to capture without light. Any error in HSE06's gap passes into these energies. This capture is at the level (0/−1), 0.27 eV above the valence-band top and 0.80 eV below the conduction-band bottom. That isn't among the levels above, since the state at a charge of 0 misses being stable by 0.36 eV where it comes nearest. In that state, with one unpaired electron and 61% of the atoms' spin on one Ge and one Si, it has 1 Si at 1.58 Å and 1 Ge at 1.71 Å. One pair of parabolas doesn't describe so long a move, so the phonons' energy, the Huang–Rhys factor and the barrier can't be trusted. In our tests in GaN, this method's emission peaks were 0.15 to 0.9 eV too low.", "The remaining notes are on the crystal's structure and ground state.", "At its size, the gap in r²SCAN is typically 20 to 40% too narrow, by our tests, and can be under half the real one."]}, "run_times": {"this_property": ["Our DFT code, r²SCAN single point (32 atoms, 18 k-points): 12 s on 16 vCPUs (AMD EPYC).", "Our DFT code, HSE06 single point with band energies (32 atoms, 18 k-points, bands at 4 k-points): 5.1 min on 32 vCPUs (AMD EPYC).", "Our DFT code, r²SCAN single point with band energies (32 atoms, 40 k-points, bands at 4 k-points): 24 s on 16 vCPUs (AMD EPYC).", "Our DFT code, r²SCAN DFPT Γ-point phonons, permittivity and Born charges with their ground state (32 atoms, 32 k-points, 147-point k-mesh for the density and further k-points of its own for the field's response): 22 min on 16 vCPUs (AMD EPYC).", "pydefect, finite-size charge corrections, 16 runs: 2 to 4 s each on 4 vCPUs (AMD EPYC), summing to 39 s.", "Its runs, timed or not, include those on the perfect crystal, and any on an element, but not those behind its hull of competing phases."]}}